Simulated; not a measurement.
{"formula": "Mg2OsH6", "space_group": "Fm-3m", "property": "band gap", "method": {"name": "HSE06, without phonons or spin–orbit coupling, but for the values that name the coupling", "program": "dft"}, "notes": ["If this gap lies between the filled and the empty d levels of Os, excitations within that shell can absorb light far below it.", "HSE06's band edges were sought on its k-mesh, at points where the ground state's bands lie at or near their edges, and where its own levels pointed to a narrower gap. So a place that symmetry doesn't fix is usually taken from those bands, and is only rough.", "The change that spin–orbit coupling makes to the gap is from HSE06 made self-consistent with it.", "Coordinates of k are in the reciprocal axes of the conventional cell."], "values": {"band_gap_eV": 4.66, "gap_type": "direct", "valence_top_at": "near k = (0.89, 0, 0)", "conduction_bottom_at": "near k = (0.89, 0, 0)", "least_direct_gap_eV": 4.66, "band_gap_with_spin_orbit_eV": 4.48, "least_direct_gap_with_spin_orbit_eV": 4.48}, "structure": {"cell": {"a": 6.644}, "sites": [["Mg", "8c", 0.25, 0.25, 0.25], ["Os", "4a", 0, 0, 0], ["H", "24e", 0.2534, 0, 0]], "relaxed_in": "r²SCAN", "starting_structure": "a calculated one from the Materials Project"}, "ground_state": {"method": "r²SCAN", "program": "dft", "energy_above_hull_meV_per_atom": 0, "band_gap_eV": 3.83, "band_gap_with_spin_orbit_eV": 3.67, "magnetic_order": "none"}, "notes_on_the_results": {"notes": ["The valence bands are as high at W, to within 0.01 eV."], "on_the_method": {"known_error": "In our tests on 13 compounds of Ru, Rh or Os without moments, to which it gave under 2.3 eV, HSE06's gap was always wider than the measured one, by 0.35 eV on average."}}, "run_times": {"this_property": ["HSE06 single point with band energies, 2 runs (9 atoms, 4×4×4 k-mesh): 6 s (bands at 3 k-points) and 6 s (bands at 2 k-points) on 16 vCPUs (AMD EPYC).", "HSE06+SOC single point with band energies (9 atoms, 4×4×4 k-mesh, bands at 2 k-points): 18 s on 16 vCPUs (AMD EPYC).", "Together these used 8.0 vCPU-minutes."]}}